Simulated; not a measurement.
{"formula": "Zr2Mo", "space_group": "C2/m", "property": "Bader charges", "method": {"name": "r²SCAN, with Bader's analysis of the density", "program": "our DFT code", "known_error": "In our tests on over 100 crystals, our DFT code's and VASP's mean charges of an element differed by 0.01 e in the median, and by about 0.3 e at most, in perchlorates, where our DFT code's match a calculation with all the electrons."}, "notes": ["A Bader charge is not an oxidation state: in a salt it's usually smaller, and in an alloy it also counts how the atoms share the space.", "Our own script averages the atoms' charges, and gives any maximum of the density on a bond between two like atoms of a non-metal or metalloid to those atoms.", "Electrons between the atoms, as in an electride, count as an atom's unless the density has a maximum there."], "caution": "The crystal's structure or ground state is in some doubt; see the notes after the results.", "structure": {"cell": {"a": 4.792, "b": 4.804, "c": 5.762, "beta": 112.27}, "sites": [["Zr", "4i", 0.3457, 0, 0.7066], ["Mo", "2a", 0, 0, 0]], "relaxed_in": "r²SCAN", "starting_structure": "a calculated one from the Alexandria database"}, "values": {"mean_charges_e": {"Zr": 0.75, "Mo": -1.5}, "mean_basin_volumes_Å3": {"Zr": 18.3, "Mo": 24.7}}, "ground_state": {"method": "r²SCAN", "program": "our DFT code", "energy_above_hull_meV_per_atom": 101, "magnetic_order": "ferromagnetic"}, "notes_on_the_results": {"notes": ["The remaining notes are on the crystal's structure and ground state.", "DFT often gives a metal weak moments that the real one lacks, so this one's may not be real."]}, "run_times": {"this_property": ["Our DFT code, r²SCAN single point with Bader charges (3 atoms, 3,600 k-points, spin-polarised): 54 s on 16 vCPUs (AMD EPYC)."]}}